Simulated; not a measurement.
{"formula": "MgB4", "space_group": "Pnma", "property": "surface energy and band edges", "of": {"face": "(1 0 1)", "termination": "2 B, with B at 0.11 Å beneath it as cut"}, "method": {"name": "r²SCAN on a slab, with HSE06 for the band edges that are marked so", "program": "dft", "known_error": "In our tests on ten faces, ionisation energies were on average 0.4 eV off in HSE06 and 0.8 in r²SCAN, and up to 1.1 and 1.7 too low (MgO), and seven faces' affinities 0.3 and 0.4 eV off on average, and up to 0.9 and 1.2; the surface energy is untested."}, "notes": ["The band edges given are the crystal's own.", "Broken B–B bonds may be left dangling, and a face that rebonds can have a far lower energy and other band edges.", "The surface stress is rough: in our test on one face of a metal, it went from 0.8 to 1.9 N/m with the mesh and the thickness.", "The cut breaks 34.7 B–B (1.80 to 1.82 Å) and 9.9 Mg–B (2.41 Å) bonds per nm², for the two new faces together.", "The slab is bare and stoichiometric. A learned potential (PET-OMat) chose its cut and starting positions, from which r²SCAN relaxed it, with its middle held. A reconstruction may have been missed."], "caution": "Some of these results are doubtful; see the notes after them.", "structure": {"cell": {"a": 5.483, "b": 4.38, "c": 7.398}, "sites": [["Mg", "4c", 0.043, 0.25, 0.1386], ["B", "4c", 0.0521, 0.25, 0.6478], ["B", "4c", 0.2214, 0.25, 0.8477], ["B", "8d", 0.1328, 0.0581, 0.4372]], "relaxed_in": "r²SCAN", "starting_structure": "a measured one from the Crystallography Open Database", "slab": {"atoms": 100, "thickness_A": 22.0, "surface_cell": {"a": 4.38, "b": 9.21, "gamma": 90.0}}}, "values": {"surface_energy_J_per_m2": 2.22, "ionisation_energy_eV": 3.58, "electron_affinity_eV": 3.13, "ionisation_energy_hse06_eV": 3.55, "electron_affinity_hse06_eV": 2.88, "work_function_eV": 4.2, "gap_at_face_eV": 0.0, "tensile_surface_stress_averaged_over_directions_N_per_m": 1.5, "outer_atoms_move_out_from_slab_middle_A": {"B": -0.06}}, "ground_state": {"method": "r²SCAN", "program": "dft", "energy_above_hull_meV_per_atom": 0, "magnetic_order": "none"}, "notes_on_the_results": {"notes": ["Relaxing forms new B–B bonds of 1.59 Å in place of severed ones.", "It moves Mg atoms by up to 1.6 Å, so the values are of a face that has rearranged, and may no longer end as it was cut.", "The face has states of its own at the Fermi level. Moments or a larger reconstruction could open a gap and lower the energy.", "In the slab's middle the Fermi level lies 0.6 eV under the crystal's gap. In a thick crystal, charge would pass between the face and the inside and bend the bands, so the ionisation energy and the affinity may be too low by about as much.", "HSE06 was run on a mesh that is coarse for a slab with no gap, so its band edges are less sure.", "Another cut of this face gives 2.1 J/m².", "The remaining notes are on the crystal's structure and ground state.", "In r²SCAN, a gap as narrow as this crystal's is often half the real one, or less."]}, "run_times": {"this_property": ["The learned potential PET-OMat, first guess at the structure, which DFT may not use (20 atoms): 8 s on 4 vCPUs (Intel Xeon).", "The learned potential PET-OMat, screening and relaxations of candidate slabs, 4 runs (at most 128 atoms): from 91 s (1 face) to 8.1 min (13 faces) on 16 vCPUs, summing to 15 min.", "r²SCAN relaxation in a fixed cell, 11 runs (cell with vacuum): from 24 s (40 atoms, 63 k-points, 3 steps) to 3.9 min (100 atoms, 36 k-points, 4 steps) on 16 vCPUs, summing to 18 min.", "r²SCAN single point, 15 runs: from 4 s (40 atoms, 15 k-points, cell with vacuum) to 79 s (100 atoms, 78 k-points, cell with vacuum) on 16 vCPUs, summing to 6.8 min.", "r²SCAN single point (20 atoms, 224 k-points): 9 s on 4 vCPUs (AMD EPYC).", "HSE06 single point with band energies (20 atoms, 108 k-points, bands at 3 k-points): 46 s on 16 vCPUs (AMD EPYC).", "r²SCAN single point with band energies, 2 runs (20 atoms, bands at 1 k-point): 15 s (108 k-points) and 16 s (96 k-points) on 4 vCPUs (Intel Xeon).", "r²SCAN single point with band energies (100 atoms, 28 k-points, bands at 21 k-points, cell with vacuum): 85 s on 16 vCPUs (AMD EPYC).", "HSE06 single point, 4 runs (cell with vacuum): from 2.0 min (40 atoms, 15 k-points) to 9.2 min (60 atoms, 15 k-points) on 16 vCPUs (AMD EPYC), summing to 22 min.", "Together these used 17 vCPU-hours.", "These runs were for 4 cuts of its faces together."]}}